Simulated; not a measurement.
{"formula": "Sc2Cu", "space_group": "Pnma", "property": "relaxed structure and formation energy", "method": {"name": "r²SCAN", "program": "dft", "known_error": "On alloys and other crystals with few anions or none in our tests, it missed measured formation enthalpies by 0.05 eV per atom and volumes by 1.5% on average. Its competing phases and elements may have used any of our builds. Put on one zero, their energies agreed within 0.13 meV per atom in nine of ten, but about one magnetic run in fifty ended in another state."}, "notes": ["A learned potential took the relaxation's first steps, and DFT finished it. No distortion of lower symmetry was looked for, except any that an order of spins or orbitals brings, so the crystal may be unstable against one.", "The hull is built from a list of measured and predicted phases of these elements, in the same method. Most of those were relaxed by a learned potential and then loosely by DFT, which in a few left the potential's cell as it was.", "In our tests the cohesive energies of 22 transition metals missed by 0.4 eV per atom on average, and a compound carries its elements' errors in proportion.", "The states at the Fermi level are averaged over about 0.1 eV.", "A label such as Sc1 counts that element's sites, in the structure's order.", "The formation energy is relative to hcp Sc (ferromagnetic in r²SCAN, unlike the real metal; the moments lower that metal by about 40 meV per Sc atom) and fcc Cu.", "Our list of phases has no other structure of this formula, so none was compared."], "values": {"formation_energy_eV_per_atom": -0.206, "energy_above_hull_meV_per_atom": 0, "cohesive_energy_eV_per_atom": 4.19, "band_gap_eV": 0.0, "states_at_fermi_level_per_eV_per_atom": 0.64, "unenhanced_sommerfeld_coefficient_mJ_per_K2_per_mol_of_atoms": 1.5, "density_g_per_cm3": 4.34, "volume_Å3_per_atom": 19.56, "magnetic_order": "none", "dimensions_of_bonding": 3, "is_polar": false, "nearest_neighbours_Å": {"Sc–Cu": 2.59}, "neighbours": {"Sc1": "5 Cu (1 at 2.65, 2 at 2.90 and 2 at 3.29 Å) and 8 Sc at 3.16 to 3.36 Å", "Sc2": "4 Cu (1 at 2.59, 1 at 2.65 and 2 at 2.81 Å) and 8 Sc at 3.16 to 3.34 Å", "Cu": "9 Sc (7 at 2.59 to 2.90 and 2 at 3.29 Å)"}, "lowest_mixture_of_other_formulas": [{"formula": "ScCu", "space_group": "Pm-3m", "share_of_atoms": 0.667, "formation_energy_eV_per_atom": -0.27, "structure_is_from": "the Materials Project"}, {"formula": "Sc", "share_of_atoms": 0.333}], "energy_above_that_mixture_meV_per_atom": -26}, "structure": {"cell": {"a": 6.339, "b": 4.589, "c": 8.068}, "sites": [["Sc", "4c", 0.0174, 0.25, 0.1808], ["Sc", "4c", 0.1475, 0.25, 0.5825], ["Cu", "4c", 0.2401, 0.25, 0.9026]], "relaxed_in": "r²SCAN", "before_relaxation": {"source": "a calculated one from the Open Quantum Materials Database", "space_group": "Pnma", "cell": {"a": 6.315, "b": 4.574, "c": 8.127}, "sites": [["Sc", "4c", 0.0171, 0.25, 0.1833], ["Sc", "4c", 0.1499, 0.25, 0.5805], ["Cu", "4c", 0.2378, 0.25, 0.901]]}}, "notes_on_the_results": {"notes": ["The relaxed crystal is itself among the listed phases, one built by analogy with a form of Sc₂Au.", "No lower state came from starting with parallel or opposed spins."]}, "run_times": {"relaxation_and_ground_state": ["The learned potential PET-MAD, first guess at the structure, which DFT may not use (12 atoms): 16 s on 4 vCPUs (AMD EPYC).", "r²SCAN single point, 8 runs (12 atoms): from 13 s (144 k-points, light settings) to 66 s (144 k-points, spin-polarised, light settings) on 4 vCPUs (AMD EPYC), summing to 4.0 min.", "r²SCAN single point, 4 runs: from 12 s (12 atoms, 400 k-points) to 33 s (24 atoms, 80 k-points, spin-polarised, light settings) on 16 vCPUs (AMD EPYC), summing to 84 s.", "r²SCAN relaxation (12 atoms, 160 k-points, 5 steps): 13 s on 16 vCPUs (AMD EPYC).", "r²SCAN single point with band energies (12 atoms, 200 k-points, bands at 190 k-points): 15 s on 16 vCPUs (AMD EPYC).", "Together these used 47 vCPU-minutes."]}}